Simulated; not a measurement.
{"formula": "TiSn9O20", "space_group": "C2/m", "property": "point defect", "of": {"defect": "F on O's site", "site": ["O", "4i", 0.0565, 0, 0.2469]}, "method": {"name": "HSE06 supercell at one k-point, with the atoms held where r²SCAN left them after a search in PBEsol, and corrected for its size", "program": "VASP 6.6.1, with our DFT code for the band gap and the permittivities, and pydefect 0.10.1 for the correction", "known_error": "Twenty donors' levels were 0.13 eV from measured ones on average, but the eight deeper than 0.1 eV were 0.3 off and the worst 1.2."}, "notes": ["But for a few atoms, the crystal's cell is nearly 5 copies of a smaller one. The smaller cell's bands and phonon branches are folded into this one's zone, so a gap may be direct, or a state or mode lie at Γ, only by that folding.", "Only the nearest neighbours are listed, so longer bonds may be left out.", "In such a compound of Ti, HSE06's gap may be too wide as well as too narrow, and the levels' depths err with it.", "The remaining notes are on the crystal's structure and ground state.", "The gap in r²SCAN is typically 20 to 30% too narrow, by our tests."], "caution": "Some of these results are doubtful; see the notes after them.", "values": {"host_band_gap_eV": 3.27, "stable_charges": [1, 0], "further_charges_may_be_stable": true, "transition_levels": [{"charges": "+1/0", "above_valence_band_eV": null, "below_conduction_band_eV": null}]}, "structure": {"cell": {"a": 14.379, "b": 6.705, "c": 7.425, "beta": 92.48}, "sites": [["Ti", "2a", 0, 0, 0], ["Sn", "2c", 0, 0, 0.5], ["Sn", "4i", 0.1976, 0, 0.1988], ["Sn", "4i", 0.1994, 0, 0.7015], ["Sn", "4i", 0.3992, 0, 0.4013], ["Sn", "4i", 0.4012, 0, 0.9022], ["O", "4g", 0, 0.2987, 0], ["O", "4i", 0.0565, 0, 0.2469], ["O", "4i", 0.1329, 0, 0.9428], ["O", "4i", 0.2599, 0, 0.4554], ["O", "4i", 0.338, 0, 0.1451], ["O", "4i", 0.4618, 0, 0.6567], ["O", "8j", 0.1009, 0.1946, 0.5952], ["O", "8j", 0.1999, 0.3056, 0.1976]], "relaxed_in": "r²SCAN", "starting_structure": "a calculated one from the Materials Project"}, "ground_state": {"method": "r²SCAN", "program": "our DFT code", "energy_above_hull_meV_per_atom": 11, "magnetic_order": "none"}, "notes_on_the_results": {"notes": ["Charges from +1 to −1 were calculated, in a supercell of 90 atoms whose images lie 10.0 Å apart. There, at one mean-value k-point, away from Γ, VASP relaxed twelve defect structures with PBEsol, and then, with r²SCAN, the best at each charge that the defect held. A relaxation stops, often at its first step in the second functional, once it is predicted to gain under 4 meV more in the first or 8 meV in the second, and that gain is counted. One that runs out of steps may have up to 50 meV left. The size correction (after Kumagai and Oba) uses a static permittivity of 12.7 to 17.0 by axis. Of three sites it is on the one that is lowest at a charge of +1, by 0.26 and 0.30 eV in PBEsol. Its other charges were started only there, and on another site its levels may differ. Of the eight sites that O has, only three were calculated.", "VASP then ran HSE06 on two of the defect's structures and on the perfect cell, with the atoms held. Those are the states that were stable in r²SCAN or might become so, and the hybrid hasn't tested any other charge. The valence-band top is the perfect cell's highest level, moved by r²SCAN's step from its k-point to the true top, and the gap of 3.3 eV is HSE06's by our DFT code. These values leave out spin–orbit coupling, which hardly changes the ground state's gap.", "As the Fermi level rises through the gap, the defect's charge goes from +1 to 0. (+1/0) isn't settled: at a charge of 0, the study in r²SCAN, with self-interaction taken out, traps its electron, and the hybrid binds it less than that study does, and by under 0.6 eV if at all, on a structure from that study. It isn't known whether the defect can turn negative.", "Counting from the valence-band top, the study from r²SCAN's energies, in the same gap, has (+1/0) at 2.78 eV. That study's energy at a charge of 0 isn't plain r²SCAN's, whose self-interaction tends to spread a carrier. The trapped electron's energy is taken from its orbital, as calculated in the same structure without that carrier.", "At a charge of +1, it has 2 Sn at 2.18 Å, 1 Ti at 2.21 Å and 1 O at 2.55 Å, where O had 1 Ti at 1.97 Å, 2 Sn at 2.08 Å and 1 O at 2.55 Å.", "With self-interaction taken out, the study in r²SCAN traps an electron 0.49 eV from the conduction-band bottom, at a charge of 0. Methods can differ by half an eV or more on such a carrier, even on one structure.", "At a charge of −1 the extra electrons spread widely from each of the search's usual starting structures that settled in PBEsol, whose conduction band lies too low. So four distorted starting structures were relaxed again at a k-point where that band lies 0.11 eV higher. None gave a settled structure with those electrons localised in the gap. A DX centre isn't ruled out.", "These further numbers aren't settled. A state at a charge of 0 isn't counted, since a carrier is bound less than in r²SCAN with its self-interaction taken out. If it is counted, then by HSE06's own states, at +1 and 0, (+1/0) lies 0.08 eV below the conduction-band bottom.", "No starting structure put a second electron into the first one's distortion, so a state with two may lie lower than any here, which would deepen its level or add one."]}, "run_times": {"this_property": ["Our DFT code, r²SCAN single point (30 atoms, 36 k-points): 18 s on 4 vCPUs (Intel Xeon).", "Our DFT code, HSE06 single point (30 atoms, 36 k-points): 89 s on 16 vCPUs (AMD EPYC).", "Our DFT code, r²SCAN single point with band energies (30 atoms, 50 k-points, bands at 4 k-points): 29 s on 4 vCPUs (Intel Xeon Platinum 8488C).", "Our DFT code, r²SCAN DFPT Γ-point phonons, permittivity and Born charges with their ground state (30 atoms, 48 k-points, further k-points of its own for the field's response): 3.4 min on 16 vCPUs (AMD EPYC).", "pydefect, finite-size charge corrections, 17 runs: 2 to 4 s each on 4 vCPUs, summing to 50 s.", "Its runs, timed or not, include those on the perfect crystal, and the semilocal search for the defect's structures."]}}